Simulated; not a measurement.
{"formula": "LiBiZnF6", "space_group": "P-31c", "property": "spin–orbit splittings at the band edges", "method": {"name": "r²SCAN with spin–orbit coupling", "program": "dft", "known_error": "In our tests on 11 semiconductors with no atom heavier than tellurium, r²SCAN's split-off energies were typically 5% under the measured ones (in Carrier and Wei, arXiv:cond-mat/0403409), while its gaps are usually too narrow, and its spin splittings have had only one test against measurement (Sakano et al., arXiv:1205.3005)."}, "notes": ["The bands, and so the gap, were made self-consistent with spin–orbit coupling, with no atom moved.", "The crystal has an inversion, which with time reversal keeps every level twofold, so no band's spins are split.", "Coordinates of k are in the reciprocal axes of the conventional cell.", "The remaining notes are on the crystal's structure and ground state.", "Without spin–orbit coupling, the gap in r²SCAN of a compound of Pb, Bi or Po can be far wider than the real one, as it is in PbTe and Bi₂Te₃.", "With spin–orbit coupling a gap in r²SCAN is usually too narrow, so it needn't be nearer the real one than the gap without."], "values": {"r²SCAN_gap_without_the_coupling_eV": 4.95, "r²SCAN_gap_with_the_coupling_eV": 4.09, "valence_top_at": "near k = (0.34, 0.32, 0.44)", "conduction_bottom_at": "Γ", "valence_spin_splitting_meV": 0, "valence_spin_splitting_coefficient_α_eV_Å": 0, "conduction_spin_splitting_meV": 0, "conduction_spin_splitting_coefficient_α_eV_Å": 0}, "structure": {"cell": {"a": 5.184, "c": 9.937}, "sites": [["Li", "2c", "1/3", "2/3", 0.25], ["Bi", "2b", 0, 0, 0], ["Zn", "2d", "2/3", "1/3", 0.25], ["F", "12i", -0.0009, 0.3535, 0.6371]], "relaxed_in": "r²SCAN", "starting_structure": "a calculated one from the Alexandria database"}, "ground_state": {"method": "r²SCAN", "program": "dft", "energy_above_hull_meV_per_atom": 21, "magnetic_order": "none"}, "notes_on_the_results": {"notes": ["Without the coupling, neither edge is a threefold level that lies clear of the other bands, so no split-off energy is given."]}, "run_times": {"this_property": ["r²SCAN+SOC single point with band energies (18 atoms, 48 k-points, with a search for the band edges over many further k-points): 19 s on 16 vCPUs (AMD EPYC)."]}}